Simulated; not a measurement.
{"formula": "SrAg8In4", "space_group": "I4/mmm", "property": "Bader charges", "method": {"name": "r²SCAN, with Bader's analysis of the density", "program": "our DFT code", "known_error": "In our tests on over 100 crystals, our DFT code's and VASP's mean charges of an element differed by 0.01 e in the median, and by about 0.3 e at most, in perchlorates, where our DFT code's match a calculation with all the electrons."}, "notes": ["Sites are numbered by element in the order of the structure's list, and are given only where an element's atoms differ by 0.05 e or more.", "A Bader charge is not an oxidation state: in a salt it's usually smaller, and in an alloy it also counts how the atoms share the space.", "Our own script averages the atoms' charges, and gives any maximum of the density on a bond between two like atoms of a non-metal or metalloid to those atoms.", "Electrons between the atoms, as in an electride, count as an atom's unless the density has a maximum there."], "structure": {"cell": {"a": 9.707, "c": 5.76}, "sites": [["Sr", "2a", 0, 0, 0], ["Ag", "8i", 0.3532, 0, 0], ["Ag", "8j", 0.2833, 0.5, 0], ["In", "8f", 0.25, 0.25, 0.25]], "relaxed_in": "r²SCAN", "starting_structure": "a calculated one from the Alexandria database"}, "values": {"mean_charges_e": {"Sr": 1.41, "Ag": -0.26, "In": 0.16}, "charges_of_unlike_sites_e": {"Ag1": -0.19, "Ag2": -0.32}, "mean_basin_volumes_Å3": {"Sr": 19.8, "Ag": 21.3, "In": 20.4}}, "ground_state": {"method": "r²SCAN", "program": "our DFT code", "energy_above_hull_meV_per_atom": 70, "magnetic_order": "none"}, "run_times": {"this_property": ["Our DFT code, r²SCAN single point with Bader charges (13 atoms, 320 k-points): 67 s on 4 vCPUs (Intel Xeon)."]}}